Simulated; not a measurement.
{"formula": "Ca2Ni3RhSn4", "space_group": "P-4m2", "property": "electric field gradients and quadrupole couplings", "method": {"name": "r²SCAN", "program": "our DFT code", "known_error": "In our tests on 74 crystals, none a known magnet or with a U, 83 quadrupole couplings lay typically 10% from the measured ones, but small ones can be far off, and in four salts with nearly degenerate d orbitals Fe's Mössbauer splittings were mostly 1.6 to 3 times too large."}, "notes": ["The gradients are for atoms at rest. Vzz is the tensor's principal value of largest size. A coupling is the size of eQVzz/h, for the isotope's tabulated quadrupole moment Q (Stone, IAEA, INDC(NDS)-0833, 2021). A site's number counts its element's sites in the structure's order.", "Spin–orbit coupling is left out, which can move the gradients at and beside Sn. In our tests it moved some heavy elements' by next to nothing, and Bi's in Bi₂Se₃ by over half.", "The gradients are those of the magnetic state, whose order, uneven filling of the orbitals or slight distortion can give a site a gradient or an asymmetry that the structure's symmetry forbids. Where it makes a site's atoms differ, the largest is given. An NQR line leaves out the hyperfine field of that order, which would split it."], "caution": "Some of these results are doubtful; see the notes after them.", "structure": {"cell": {"a": 4.346, "c": 10.578}, "sites": [["Ca", "2g", 0, 0.5, 0.2474], ["Ni", "1a", 0, 0, 0], ["Ni", "2g", 0, 0.5, 0.6302], ["Rh", "1b", 0.5, 0.5, 0], ["Sn", "1c", 0.5, 0.5, 0.5], ["Sn", "1d", 0, 0, 0.5], ["Sn", "2g", 0, 0.5, 0.867]], "relaxed_in": "r²SCAN", "starting_structure": "a calculated one from the Alexandria database"}, "values": {"sites": {"Ca": {"Vzz_1e21_V_per_m2": 0.53, "asymmetry": 0.5, "Vzz_axis": "along c", "isotope": "43Ca", "quadrupole_coupling_size_MHz": 0.525, "highest_NQR_line_MHz": 0.109}, "Ni1": {"Vzz_1e21_V_per_m2": -1.4, "asymmetry": 0.0, "isotope": "61Ni", "quadrupole_coupling_size_MHz": 5.48, "highest_NQR_line_MHz": 2.74}, "Ni2": {"Vzz_1e21_V_per_m2": -2.15, "asymmetry": 0.06, "isotope": "61Ni", "quadrupole_coupling_size_MHz": 8.41, "highest_NQR_line_MHz": 4.21}, "Rh": {"Vzz_1e21_V_per_m2": -1.48, "asymmetry": 0.0}, "Sn1": {"Vzz_1e21_V_per_m2": -12.5, "asymmetry": 0.0}, "Sn2": {"Vzz_1e21_V_per_m2": -11.9, "asymmetry": 0.0}, "Sn3": {"Vzz_1e21_V_per_m2": 5.58, "asymmetry": 0.74}}}, "ground_state": {"method": "r²SCAN", "program": "our DFT code", "energy_above_hull_meV_per_atom": 37, "magnetic_order": "ferromagnetic", "kind_of_order_is_decided_in_this_method": false}, "notes_on_the_results": {"notes": ["The gradient at Ni1 and Ni2 is less sure than the known error says. In our repeats of gradients over 0.3 × 10²¹ V/m² that passed our other checks, our DFT code's and VASP's sizes differed by over a quarter at 17 of 48 sites of Ni and 12 of 44 of Ir, against 4% of all others.", "At Ni1, Ni2, Rh, Sn1, Sn2 and Sn3, a coarser mesh of k-points may change the gradient by up to a quarter, or by 0.04 × 10²¹ V/m² where it is small.", "The remaining notes are on the crystal's structure and ground state.", "The magnetic order is undecided, since the lowest states are too close to rank with confidence. DFT often gives a metal weak moments that the real one lacks, so this one's may not be real."]}, "run_times": {"this_property": ["Our DFT code, r²SCAN single point with electric field gradients, 2 runs (10 atoms, spin-polarised): 79 s (968 k-points) and 1.9 min (1,960 k-points) on 16 vCPUs (AMD EPYC)."]}}